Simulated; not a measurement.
{"formula": "C4H6AgN3", "space_group": "Pna2_1", "property": "relaxed structure and formation energy", "method": {"name": "r²SCAN+rVV10", "program": "dft", "known_error": "On molecular and organic crystals with hydrogen in our tests, none with a Hubbard U, it put 14 formation energies 0.1 eV per atom below their measured enthalpies, and made volumes 5% too small, on average. Its competing phases and elements may have used any of our builds. Put on one zero, their energies agreed within 0.13 meV per atom in nine of ten, but about one magnetic run in fifty ended in another state."}, "notes": ["The hull is built from a list of measured and predicted phases of these elements, in the same method. Most of those were relaxed by a learned potential and then loosely by DFT, which in a few left the potential's cell as it was.", "In our tests the cohesive energies of 22 transition metals missed by 0.4 eV per atom on average, and a compound carries its elements' errors in proportion.", "The formation energy leaves out zero-point energy, which matters with so much hydrogen.", "An organic compound can lie far above the hull and still keep, since its bonds change only over high barriers.", "The groups are judged by their atoms' distances, and leave out bonds to metals.", "A label such as C1 counts that element's sites, in the structure's order.", "The formation energy is relative to fcc Ag, graphite, N₂ molecules and H₂ molecules.", "Another structure of this formula may hold other molecules, as an isomer does, and then isn't a form of the same compound.", "The gap in r²SCAN+rVV10 is typically 20 to 30% too narrow, by our tests."], "caution": "Some of these results are doubtful; see the notes after them.", "structure": {"cell": {"a": 6.796, "b": 8.207, "c": 9.495}, "sites": [["Ag", "4a", 0.1998, 0.22, 0], ["C", "4a", 0.0011, 0.0743, 0.2705], ["C", "4a", -0.0042, 0.3403, 0.573], ["C", "4a", 0.0048, 0.452, 0.7019], ["C", "4a", 0.2083, 0.4811, 0.7524], ["N", "4a", 0.0164, 0.9618, 0.369], ["N", "4a", 0.1684, 0.0916, 0.195], ["N", "4a", 0.2039, 0.9018, 0.3572], ["H", "4a", 0.0595, 0.4293, 0.175], ["H", "4a", 0.0831, 0.5996, 0.2875], ["H", "4a", 0.0355, 0.2155, 0.6007], ["H", "4a", 0.0971, 0.3824, 0.4911], ["H", "4a", 0.1298, 0.8539, 0.7529], ["H", "4a", 0.1521, 0.6605, 0.0288]], "relaxed_in": "r²SCAN+rVV10", "before_relaxation": {"source": "a measured one from the Crystallography Open Database", "space_group": "Pna2_1", "cell": {"a": 7.149, "b": 8.133, "c": 9.594}, "sites": [["Ag", "4a", 0.1922, 0.2136, 0], ["C", "4a", 0.0075, 0.067, 0.2715], ["C", "4a", 0.007, 0.3456, 0.5775], ["C", "4a", 0.0174, 0.4534, 0.7079], ["C", "4a", 0.2137, 0.4799, 0.7568], ["N", "4a", 0.0231, 0.9546, 0.3703], ["N", "4a", 0.167, 0.0884, 0.1971], ["N", "4a", 0.2054, 0.8984, 0.3608], ["H", "4a", 0.0405, 0.4386, 0.1876], ["H", "4a", 0.0555, 0.599, 0.2835], ["H", "4a", 0.0621, 0.2378, 0.5975], ["H", "4a", 0.0762, 0.3983, 0.5015], ["H", "4a", 0.1043, 0.8731, 0.7543], ["H", "4a", 0.1241, 0.6683, 0.05]]}}, "values": {"formation_energy_eV_per_atom": -0.023, "energy_above_hull_meV_per_atom": 195, "cohesive_energy_eV_per_atom": 4.48, "band_gap_eV": 3.78, "gap_is_direct": true, "least_direct_gap_eV": 3.78, "density_g_per_cm3": 2.56, "volume_Å3_per_atom": 9.46, "magnetic_order": "none", "covalent_groups_of_non_metals_per_formula_unit": {"C4H6N3": 1}, "dimensions_of_bonding": 3, "is_polar": true, "nearest_neighbours_Å": {"C–H": 1.08, "C–N": 1.32, "Ag–N": 2.12}, "neighbours": {"Ag": "3 N (1 at 2.12, 1 at 2.14 and 1 at 2.44 Å, the nearest two 158° apart) [AgN₃, flat, with angles of 95, 107 and 158°; 1 more N at 3.03 Å]", "C1": "1 H at 1.08 Å and 2 N at 1.32 and 1.35 Å (N–C–N 113°)", "C2": "3 H at 1.09 Å and 1 C at 1.53 Å", "C3": "2 H at 1.09 and 1.10 Å (107° apart) and 2 C at 1.48 and 1.53 Å (C–C–C 113°)", "C4": "2 N at 1.33 and 1.35 Å and 1 C at 1.48 Å", "N1": "1 C at 1.32 Å, 1 N at 1.37 Å (C–N–N 105°) and 1 Ag at 2.44 Å", "N2": "2 C at 1.35 Å (104° apart) and 1 Ag at 2.14 Å", "N3": "1 C at 1.33 Å, 1 N at 1.37 Å (C–N–N 108°) and 1 Ag at 2.12 Å", "H1, H2, H3, H4, H5 and H6": "1 C at 1.08 to 1.10 Å"}, "shortest_distances_of_other_pairs_Å": {"Ag–Ag": 3.43}, "lowest_mixture_of_other_formulas": [{"formula": "NH3", "space_group": "P2_13", "share_of_atoms": 0.429, "formation_energy_eV_per_atom": -0.365, "structure_is_from": "the Materials Project"}, {"formula": "C3H6N6", "space_group": "P2_1/c", "share_of_atoms": 0.268, "formation_energy_eV_per_atom": -0.23}, {"formula": "C", "share_of_atoms": 0.232}, {"formula": "Ag", "share_of_atoms": 0.071}], "energy_above_that_mixture_meV_per_atom": 195}, "measured": ["Measured at 143 K: a = 7.149 Å, b = 8.133 Å and c = 9.594 Å (Zhang et al., Crystal Growth & Design, 2011; COD 4500335). The relaxed volume is 5.1% smaller. In the measured cell, the relaxed fractional coordinates put every atom but H within 0.10 Å of its measured place, and every H within 0.28 Å. A measured place of H is often rough, above all where it was found with X-rays, which hardly see H and put it too near the atom that it is bonded to.", "Measured: volume 9.96 Å³/atom (143 K, diffraction)."], "notes_on_the_results": {"notes": ["DFT reaches this structure both by itself and after a learned potential has taken the relaxation's first steps. No distortion of lower symmetry was looked for, except any that an order of spins or orbitals brings, so the crystal may be unstable against one.", "Its volume ends 5% smaller than in the measured structure from which it began.", "Another structure of this formula, a measured one (COD 7200314) in space group I-42d, lies 16 meV per atom below the crystal. That structure has a formation energy of −0.039 eV per atom and 9.7 Å³ per atom, and is listed with 56 atoms in its primitive cell. On its own mesh of k-points, that structure's gap is 3.1 eV in r²SCAN+rVV10.", "The relaxed crystal is itself among the listed phases, and the Materials Project or the COD lists a sample in its space group.", "No moments survive from a start with parallel spins.", "The band gap is direct, at Γ."]}, "run_times": {"relaxation_and_ground_state": ["The learned potential PET-MAD, first guess at the structure, which DFT may not use (56 atoms): 27 s on 4 vCPUs (AMD EPYC).", "r²SCAN+rVV10 single point, 3 runs (56 atoms): from 18 s (3×3×3 k-mesh, spin-polarised) to 22 s (24 k-points, spin-polarised) on 16 vCPUs (AMD EPYC), summing to 59 s.", "r²SCAN+rVV10 relaxation, 3 runs (56 atoms): from 12 s (24 k-points, 2 steps) to 36 s (3×3×3 k-mesh, 10 steps) on 16 vCPUs (AMD EPYC), summing to 74 s.", "r²SCAN+rVV10 single point with band energies, 2 runs (56 atoms, 24 k-points): 15 s (bands at 13 k-points) and 32 s (bands at 60 k-points) on 16 vCPUs (AMD EPYC).", "Together these used 50 vCPU-minutes."]}}